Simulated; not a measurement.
{"formula": "C10H8MnN14", "space_group": "P-1", "property": "orbital make-up of the electronic states", "method": {"name": "r²SCAN+rVV10, with Löwdin's projections of the states", "program": "our DFT code", "known_error": "In our tests on 61 crystals, our DFT code and VASP agreed within 0.05 eV on a centre and 1 point on a share nine times in ten, but another choice of orbitals often changes a share by 10 to 60% of itself, and typically moves a centre by 0.1 eV, or by 0.3 for an early metal's d and 0.7 for a metal's p."}, "notes": ["Our DFT code projects the states on free atoms' orbitals, made orthogonal by Löwdin's method, and our own script averages over energy, so counts and shares are approximate.", "A shell's centre is the mean energy of the middle 80% of its filled states, over all its element's atoms, and its marks are the means around their 10% and 90% points. Its count includes its share of the bonds, so a formally empty shell has one too.", "Energies are from the valence-band top, and states are counted down to −12 eV. A shell may have gaps between its marks, so its centre is a mean and needn't be a level. Weight in a distant band can pull a mark far out, and the centre too.", "The shares of the highest filled and the lowest empty state are means over any states that are degenerate with them. Those within 0.3 eV can differ, since a flatter band nearby can outweigh that state.", "The rest of the states lies in shells that aren't named, such as most elements' outer s, or in no orbital, as between the atoms. Most metals' empty p shells aren't projected on, so their neighbours' counts and shares take in part of that weight.", "The remaining notes are on the crystal's structure and ground state.", "r²SCAN makes azides too stable beside N₂. So an azide can seem stable though the real one would release energy by giving off N₂.", "Without a U, the gap in r²SCAN+rVV10 of a compound with moments on an open d shell can be several times too narrow.", "r²SCAN+rVV10 can choose the wrong magnetic order, or give one to a crystal that really has none."], "caution": "Some of these results are doubtful; see the notes after them.", "structure": {"cell": {"a": 8.172, "b": 8.155, "c": 11.838, "alpha": 83.24, "beta": 69.85, "gamma": 79.85}, "sites": [["Mn", "2i", 0.0374, 0.2966, 0.4802], ["C", "2i", 0.217, 0.7923, 0.2589], ["C", "2i", 0.2894, 0.3306, 0.2154], ["C", "2i", 0.3577, 0.7609, 0.3993], ["C", "2i", 0.3579, 0.8527, 0.1709], ["C", "2i", 0.3993, 0.6699, 0.8611], ["C", "2i", 0.3985, 0.6965, 0.7424], ["C", "2i", 0.4408, 0.3433, 0.118], ["C", "2i", 0.4426, 0.2922, 0.3487], ["C", "2i", 0.4953, 0.1326, 0.7988], ["C", "2i", 0.495, 0.1795, 0.6815], ["N", "2i", 0.0367, 0.315, 0.0478], ["N", "2i", 0.0428, 0.843, 0.6347], ["N", "2i", 0.0921, 0.0348, 0.8639], ["N", "2i", 0.0951, 0.4718, 0.5834], ["N", "2i", 0.105, 0.9669, 0.6022], ["N", "2i", 0.1133, 0.4424, 0.6803], ["N", "2i", 0.1043, 0.673, 0.9488], ["N", "2i", 0.1313, 0.4137, 0.7736], ["N", "2i", 0.1678, 0.0907, 0.57], ["N", "2i", 0.2144, 0.7478, 0.3722], ["N", "2i", 0.2223, 0.0566, 0.8687], ["N", "2i", 0.2493, 0.6584, 0.9629], ["N", "2i", 0.2884, 0.3058, 0.3295], ["N", "2i", 0.3558, 0.0701, 0.8905], ["H", "2i", 0.1003, 0.7807, 0.2386], ["H", "2i", 0.1637, 0.3387, 0.2019], ["H", "2i", 0.2773, 0.7086, 0.7217], ["H", "2i", 0.3539, 0.89, 0.081], ["H", "2i", 0.3508, 0.7219, 0.4914], ["H", "2i", 0.3841, 0.1685, 0.6539], ["H", "2i", 0.4351, 0.3621, 0.0273], ["H", "2i", 0.4359, 0.2704, 0.4422]], "relaxed_in": "r²SCAN+rVV10", "starting_structure": "a measured one from the Crystallography Open Database"}, "values": {"filled_shells": {"Mn 3d": {"electrons_per_atom": 5.2, "centre_eV": -2.09, "lower_mark_eV": -5.0, "upper_mark_eV": -0.1}, "C 2p": {"electrons_per_atom": 2.5, "centre_eV": -6.27, "lower_mark_eV": -9.9, "upper_mark_eV": -2.7}, "N 2p": {"electrons_per_atom": 3.1, "centre_eV": -6.09, "lower_mark_eV": -9.5, "upper_mark_eV": -1.9}, "H 1s": {"electrons_per_atom": 0.6, "centre_eV": -7.22, "lower_mark_eV": -10.1, "upper_mark_eV": -4.8}}, "shares_within_0.3_eV_of_the_valence_band_top_percent": {"Mn 3d": 51, "N 2p": 39, "C 2p": 1, "H 1s": 1, "the rest": 7}, "shares_within_0.3_eV_of_the_conduction_band_bottom_percent": {"N 2p": 58, "C 2p": 35, "Mn 3d": 2, "the rest": 6}, "shares_of_the_highest_filled_state_percent": {"Mn 3d": 51, "N 2p": 38, "C 2p": 2, "H 1s": 1, "the rest": 7}, "shares_of_the_lowest_empty_state_percent": {"C 2p": 45, "N 2p": 44, "Mn 3d": 6, "the rest": 5}}, "ground_state": {"method": "r²SCAN+rVV10", "program": "our DFT code", "energy_above_hull_meV_per_atom": 376, "magnetic_order": "antiferromagnetic"}, "notes_on_the_results": {"notes": ["What a shell has below the lowest energy that is counted, as in the 2s bands of N, O and F, is left out, so its count can be short. That limit may run through a band here, so the marks and centres of H 1s may depend on it."]}, "run_times": {"this_property": ["Our DFT code, r²SCAN+rVV10 single point with density of states (132 atoms, 36 k-points, 160-point k-mesh for the density of states, spin-polarised): 36 min on 16 vCPUs (AMD EPYC)."]}}